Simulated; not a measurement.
{"material": "amorphous Ge₃₉Te₆₁", "family": "selector and phase-change alloys", "design": {"base": "Ge", "second": "Te", "second_percent": 61, "third": null, "third_percent": 0, "fourth": null, "fourth_percent": 0}, "nominal_atomic_percent": {"Ge": 39.0, "Te": 61.0}, "method": "One cell of this glass, which learned potentials quenched from the melt and DFT then relaxed. One cell's values scatter about the glass's. The melts were cooled under a load, which was chosen to bring six trial glasses near their measured densities. So fast a quench leaves more disorder than a real glass has, and the composition may really crystallise or unmix. VASP then calculated the cells in r²SCAN+rVV10 at one k-point, without spin. A cell counts as relaxed if no force is over 0.15 eV/Å. A learned potential proposes how the ions follow a strain or a field, and directions in which it slides are pinned. That can leave one cell's modulus a fifth too high. The moduli are Voigt's averages, an upper bound. Neighbours are counted within 0.4 Å of the sum of their covalent radii but not across four-membered rings, and their means are over the atoms. The mean bond length averages each kind of bond's median. The formation energy is from the elements' crystals and molecules, whose runs had their own cutoff and k-meshes, with no correction. The electrons' responses are plain r²SCAN's. The spectrum is of independent electrons on a finer mesh, with the empty bands raised by HSE06's shift. Tauc's line is fitted where α is 100,000 to 400,000 per cm. The index is at 1550 nm, from that spectrum alone. The index leaves out the defects' absorption, below the Tauc gap or under 0.25 eV in r²SCAN. A nearly gapless cell's index can be a fifth from the others'.", "check_against_measurements": {"summary": "Against measurements on chalcogenide films and glasses, this method's mean error, and its root-mean-square error in a change, were: density 3% low and 4% (32 cases, and 1 with no value); Young's modulus 14% low and 20% (32 cases); index 7% high and 11% (18 cases); dielectric constant κ 4% high and 24% (8 cases, and 2 with no value); Tauc gap 22% low and 29% (27 cases). Over amorphous materials of all sorts, they were 1% high and 2% for 50 bond lengths, and 1% high and 13% for 53 coordination numbers. Between like materials the Tauc gap did no better than predicting no change. There were too few cases to judge dielectric constant κ. No formation energy or thermal conductivity was compared.", "properties": {"density": {"bar": "met", "least_change_taken_as_resolved": "10%"}, "Young's modulus": {"bar": "missed, with an error in a change of 20%, against a bar of 13% and 44% for predicting no change", "least_change_taken_as_resolved": "22%"}, "refractive index": {"bar": "missed, with an error in a change of 11%, against a bar of 3.5% and 22% for predicting no change", "least_change_taken_as_resolved": "13%"}, "mean bond length": {"bar": "missed, with an error in a change of 2.7% among films, against a bar of 2% and 22% for predicting no change", "least_change_taken_as_resolved": "4%"}, "mean coordination number": {"bar": "missed, with an error in a change of 13% (15% among films), against a bar of 10% and 69% for predicting no change", "least_change_taken_as_resolved": "17%"}}, "failed": {"Tauc gap, between like materials": "an error in a change of 29%, against a bar of 9% and 24% for predicting no change"}}, "atoms_in_the_cell": {"Ge": 39, "Te": 61}, "density_g_per_cm3": 5.526, "youngs_modulus_gpa": 28.454, "mean_coordination": 2.72, "mean_bond_length_angstrom": 2.712, "formation_energy_ev_per_atom": 0.054, "refractive_index": 4.399, "bulk_modulus_gpa": 20.816, "shear_modulus_gpa": 11.183, "hse06_gap_between_levels_at_gamma_ev": 0.323, "failures": ["It gave no response to a field. Its gap in r²SCAN is under 0.25 eV, which is too narrow for a finite field."], "structure_from_the_learned_potential": {"cubic_cell_side_angstrom": 14.639, "positions_angstrom": {"Ge": [[10.033, 1.955, 8.157], [3.613, 3.019, 0.768], [1.994, 13.896, 13.922], [9.961, 0.977, 11.956], [7.954, 7.979, 5.035], [14.626, 3.172, 2.144], [6.22, 5.716, 0.926], [13.744, 14.383, 11.408], [11.787, 10.638, 11.68], [7.79, 2.193, 0.346], [11.965, 3.095, 13.863], [10.712, 11.122, 4.028], [12.478, 14.331, 3.399], [2.275, 14.544, 7.272], [1.277, 9.524, 14.43], [2.711, 14.483, 10.721], [10.0, 13.006, 0.201], [1.909, 3.226, 5.808], [9.846, 14.393, 7.123], [4.093, 7.523, 9.883], [8.285, 5.522, 4.42], [12.627, 7.832, 9.847], [0.948, 7.189, 6.219], [5.959, 9.774, 7.561], [0.567, 10.307, 10.782], [7.7, 9.678, 1.378], [2.101, 3.326, 9.376], [0.889, 6.115, 10.172], [11.394, 4.545, 10.503], [3.002, 11.075, 5.552], [12.007, 9.258, 0.677], [8.944, 1.881, 4.108], [12.549, 6.942, 3.796], [4.028, 10.124, 2.223], [9.409, 12.606, 8.721], [5.505, 2.743, 3.982], [4.862, 8.836, 13.51], [8.8, 8.71, 14.029], [0.202, 10.199, 3.572]], "Te": [[3.527, 9.697, 11.477], [13.467, 4.518, 12.313], [5.761, 10.992, 0.112], [0.265, 0.624, 2.763], [6.988, 3.698, 5.882], [2.639, 8.657, 4.568], [3.212, 0.521, 1.375], [3.299, 5.422, 11.393], [13.325, 8.711, 5.643], [7.497, 11.084, 5.888], [3.493, 1.367, 4.884], [12.695, 11.91, 2.353], [9.131, 10.95, 12.82], [5.875, 7.332, 6.693], [10.814, 7.106, 14.208], [12.971, 10.258, 9.003], [0.773, 12.309, 5.507], [5.617, 3.373, 13.746], [6.917, 7.281, 12.874], [7.975, 14.396, 13.644], [12.214, 3.99, 1.68], [1.337, 4.087, 0.09], [12.223, 14.08, 6.064], [3.797, 11.138, 8.02], [7.95, 14.433, 5.48], [8.577, 11.936, 2.375], [4.913, 12.077, 4.12], [8.535, 7.388, 8.701], [10.509, 8.613, 2.94], [10.369, 0.566, 2.178], [11.089, 13.062, 10.633], [1.871, 11.586, 1.464], [10.269, 7.52, 10.915], [7.073, 9.896, 9.934], [6.313, 8.11, 2.895], [9.604, 3.65, 12.863], [1.685, 8.242, 8.664], [6.973, 12.684, 9.666], [13.026, 5.743, 8.413], [8.561, 4.682, 1.955], [14.262, 8.033, 1.472], [0.353, 1.84, 7.323], [3.247, 7.64, 0.465], [12.363, 0.503, 13.78], [7.865, 1.268, 10.0], [10.712, 5.331, 5.496], [6.592, 0.929, 2.487], [1.054, 13.064, 9.292], [14.284, 7.898, 11.929], [0.496, 4.756, 4.207], [4.214, 13.385, 12.458], [7.136, 3.925, 10.148], [14.032, 11.895, 12.863], [9.115, 4.6, 8.284], [4.039, 1.358, 9.086], [12.07, 1.956, 9.784], [3.188, 4.804, 7.367], [11.438, 2.583, 5.611], [9.857, 10.455, 7.396], [1.243, 1.396, 12.192], [4.279, 4.668, 2.771]]}}, "structure_relaxed_by_dft": {"cubic_cell_side_angstrom": 14.721, "positions_angstrom": {"Ge": [[10.356, 2.129, 7.962], [3.575, 3.118, 0.58], [1.918, 13.935, 13.995], [9.948, 1.011, 12.054], [7.984, 7.985, 5.061], [0.024, 3.236, 2.151], [6.231, 5.813, 0.901], [13.785, 14.494, 11.573], [11.768, 10.897, 11.67], [7.684, 2.313, 0.213], [12.039, 3.199, 13.989], [10.937, 11.254, 4.1], [12.616, 14.433, 3.507], [2.131, 14.389, 7.199], [1.392, 9.294, 14.47], [2.563, 14.543, 10.734], [10.23, 13.129, 0.503], [1.938, 3.154, 5.795], [9.643, 14.579, 7.213], [4.16, 7.238, 10.118], [8.276, 5.495, 4.467], [12.721, 8.019, 9.929], [1.146, 7.072, 6.331], [5.996, 9.829, 7.674], [0.564, 10.57, 10.839], [7.846, 9.742, 1.412], [2.03, 3.238, 9.412], [0.734, 6.19, 10.297], [11.469, 4.634, 10.533], [3.04, 11.117, 5.534], [12.322, 9.272, 0.838], [8.876, 1.929, 3.981], [12.67, 6.937, 3.877], [4.155, 10.211, 2.186], [9.183, 12.807, 8.896], [5.453, 2.721, 3.976], [5.031, 8.792, 13.585], [9.011, 8.784, 14.165], [0.336, 9.987, 3.524]], "Te": [[3.54, 9.472, 11.603], [13.515, 4.596, 12.378], [5.902, 11.022, 0.054], [0.267, 0.646, 2.638], [6.897, 3.713, 5.905], [2.684, 8.672, 4.525], [3.235, 0.615, 1.202], [3.052, 5.1, 11.465], [13.569, 8.645, 5.738], [7.466, 11.227, 5.978], [3.489, 1.277, 4.853], [12.817, 12.087, 2.32], [9.351, 11.108, 13.061], [5.923, 7.387, 6.749], [11.068, 7.224, 14.294], [13.275, 10.36, 8.932], [0.836, 12.444, 5.456], [5.561, 3.521, 13.578], [7.146, 7.267, 13.025], [8.199, 14.498, 13.862], [12.331, 4.131, 1.717], [1.259, 4.198, 0.018], [12.101, 14.196, 6.161], [3.784, 11.143, 8.016], [7.824, 14.608, 5.472], [8.681, 11.993, 2.56], [4.888, 12.182, 4.043], [8.724, 7.521, 8.742], [10.713, 8.721, 3.026], [10.529, 0.649, 2.229], [11.14, 13.306, 10.573], [1.864, 11.459, 1.341], [10.331, 7.635, 10.99], [7.084, 9.909, 10.069], [6.406, 8.112, 2.874], [9.667, 3.699, 12.985], [1.847, 8.146, 8.783], [6.761, 12.728, 10.01], [13.109, 5.883, 8.481], [8.532, 4.682, 1.937], [14.517, 7.868, 1.645], [0.31, 1.658, 7.112], [3.405, 7.556, 0.459], [12.296, 0.561, 13.773], [7.729, 1.188, 10.319], [10.743, 5.365, 5.506], [6.669, 0.981, 2.419], [0.69, 13.315, 9.298], [14.36, 8.123, 12.013], [0.565, 4.799, 4.238], [3.962, 13.141, 12.38], [7.194, 3.866, 10.253], [13.988, 12.035, 12.94], [9.137, 4.61, 8.295], [4.013, 1.364, 9.258], [12.179, 2.093, 9.785], [3.186, 4.735, 7.426], [11.565, 2.586, 5.607], [9.88, 10.805, 7.36], [1.156, 1.368, 12.344], [4.246, 4.62, 2.701]]}}, "run_times": ["melt and quench on a learned NEP in LAMMPS, and an anneal on PET-MAD-S 1.6, 6 runs (100 atoms): 692 to 911 s each on 4 vCPUs (Intel Xeon).", "r²SCAN+rVV10 relaxation in VASP, 6 runs (100 atoms): 716 to 2,021 s each on 16 vCPUs (AMD EPYC, Intel Xeon).", "r²SCAN response to a field in VASP, 3 runs (100 atoms): 1,626 to 4,010 s each on 16 vCPUs (AMD EPYC, Intel Xeon).", "r²SCAN+rVV10 force constants in VASP, 3 runs (100 atoms): 577 to 1,192 s each on 16 vCPUs (AMD EPYC, Intel Xeon).", "r²SCAN+rVV10 elastic constants in VASP, 6 runs (100 atoms): 863 to 1,800 s each on 16 vCPUs (AMD EPYC, Intel Xeon).", "HSE06 levels in VASP, 4 runs (100 atoms): 159 to 262 s each on 16 vCPUs (AMD EPYC).", "r²SCAN optical spectrum in VASP, 4 runs (100 atoms): 444 to 688 s each on 16 vCPUs (AMD EPYC, Intel Xeon).", "r²SCAN response to a field in VASP, with no result: 112 s on 16 vCPUs (AMD EPYC)."]}